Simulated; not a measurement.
{"series": "Capture at the levels of Sr_Ga in β-Ga₂O₃", "what_changes": "the charge", "about": "These values are gathered from the members' own records, and the series may have further members that aren't given here. A pair of members is compared in the methods that have both. The methods disagree on it if two put it in opposite orders, each by more than any stated margin, and it's otherwise too close to tell if one is within that margin. Signs are counted likewise. A percentage is null where the mean size is within the margin. Agreement between methods doesn't show that they're right.", "quantities": [{"quantity": "the level above the valence band, in eV", "methods_and_checks": ["DFT, in supercells of 120 to 224 sites, with the screened hybrid HSE06, r²SCAN with 1/ε∞ of exact exchange (DD-r²SCAN), the middle-range hybrid HISS and plain r²SCAN. Each has its own band edges and its own curves, along the line between the two charges' minima. A small v is a vacancy. HSE06's levels passed their lab check, missing 55 measured ones, mostly in Si, Ge and GaN, by 0.13 eV on average (10% of the gap), while HISS's and r²SCAN's failed it. HSE06's differences within a host missed by 0.14 eV, nearly their own mean size, its only three in oxides were about 0.4 eV too shallow, and no gate oxide or silicon nitride was checked."], "members": [{"member": "(+2/+1)", "note": "It lies on site 2 of Ga's 2 kinds (6 O at a mean 2.00 Å in the crystal). Its own record has further notes. It's outside the gap in r²SCAN. The search for starts, in HSE06 or r²SCAN, met a state well under its own lowest Sr_Ga(+2), at this charge or another, in which the host had rearranged further or another defect had formed. That state wasn't taken as a start. The search for starts, in HSE06 or r²SCAN, met a state well under its own lowest Sr_Ga(+1), at this charge or another, in which the host had rearranged further or another defect had formed. That state wasn't taken as a start.", "HSE06": 0.38, "r²SCAN": -0.25}, {"member": "(+1/0)", "note": "It lies on site 2 of Ga's 2 kinds (6 O at a mean 2.00 Å in the crystal). Its own record has further notes. It's outside the gap in r²SCAN. The search for starts, in HSE06 or r²SCAN, met a state well under its own lowest Sr_Ga(+1), at this charge or another, in which the host had rearranged further or another defect had formed. That state wasn't taken as a start. The search for starts, in HSE06 or r²SCAN, met a state well under its own lowest Sr_Ga(0), at this charge or another, in which the host had rearranged further or another defect had formed. That state wasn't taken as a start.", "DD-r²SCAN": 1.34, "r²SCAN": -0.01}, {"member": "(0/-1)", "note": "It lies on site 2 of Ga's 2 kinds (6 O at a mean 2.00 Å in the crystal). Its own record has further notes. The search for starts, in HSE06 or r²SCAN, met a state well under its own lowest Sr_Ga(0), at this charge or another, in which the host had rearranged further or another defect had formed. That state wasn't taken as a start.", "HSE06": 0.92, "DD-r²SCAN": 1.63, "HISS": 1.45, "r²SCAN": 0.27}]}, {"quantity": "the mean of the two charges' relaxation energies, in eV", "methods_and_checks": ["DFT, in supercells of 120 to 224 sites, with the screened hybrid HSE06, r²SCAN with 1/ε∞ of exact exchange (DD-r²SCAN), the middle-range hybrid HISS and plain r²SCAN. Each has its own band edges and its own curves, along the line between the two charges' minima. A small v is a vacancy. These missed their lab check: 20 in HSE06, mostly in GaN, were too large by 0.17 eV on average (53% of their mean), as an offset and not a factor, though changes within a host were good to 28%."], "members": [{"member": "(+2/+1)", "note": "It lies on site 2 of Ga's 2 kinds (6 O at a mean 2.00 Å in the crystal). Its own record has further notes. HSE06's and r²SCAN's rest on an extended curve. In HSE06 and r²SCAN Sr_Ga(+1) changes its electronic state on the way to the conduction band, probably as its remaining hole hops to the carrier's atom.", "HSE06": 1.21}, {"member": "(+1/0)", "note": "It lies on site 2 of Ga's 2 kinds (6 O at a mean 2.00 Å in the crystal). Its own record has further notes. HSE06's and r²SCAN's rest on an extended curve.", "HSE06": 1.16, "DD-r²SCAN": 1.3, "r²SCAN": 0.62}, {"member": "(0/-1)", "note": "It lies on site 2 of Ga's 2 kinds (6 O at a mean 2.00 Å in the crystal). Its own record has further notes. r²SCAN's rests on an extended curve.", "HSE06": 1.15, "DD-r²SCAN": 1.29, "HISS": 1.36}]}, {"quantity": "the classical barrier to capturing an electron, in eV, where the level is in the gap and the curves give one under 2.5", "methods_and_checks": ["DFT, in supercells of 120 to 224 sites, with the screened hybrid HSE06, r²SCAN with 1/ε∞ of exact exchange (DD-r²SCAN), the middle-range hybrid HISS and plain r²SCAN. Each has its own band edges and its own curves, along the line between the two charges' minima. A small v is a vacancy. These missed their lab check: half of 16 in HSE06 were 0.12 to 2.3 eV where the measured activation energy is under 0.09, so a high one doesn't show that the real capture is slow."], "members": [{"member": "(+2/+1)", "note": "It lies on site 2 of Ga's 2 kinds (6 O at a mean 2.00 Å in the crystal). Its own record has further notes. HSE06's is 0.6 to 1.7, by whether the extension is straight or follows the carrier's eigenvalue, whose 0.6 is usually the nearer. In HSE06 Sr_Ga(+1) changes its electronic state on the way to the conduction band, probably as its remaining hole hops to the carrier's atom."}, {"member": "(+1/0)", "note": "It lies on site 2 of Ga's 2 kinds (6 O at a mean 2.00 Å in the crystal). Its own record has further notes. HSE06's and DD-r²SCAN's rest on an extended curve."}, {"member": "(0/-1)", "note": "It lies on site 2 of Ga's 2 kinds (6 O at a mean 2.00 Å in the crystal). Its own record has further notes."}]}, {"quantity": "the classical barrier to capturing a hole, in eV, where the level is in the gap and the curves give one under 2.5", "methods_and_checks": ["DFT, in supercells of 120 to 224 sites, with the screened hybrid HSE06, r²SCAN with 1/ε∞ of exact exchange (DD-r²SCAN), the middle-range hybrid HISS and plain r²SCAN. Each has its own band edges and its own curves, along the line between the two charges' minima. A small v is a vacancy. These missed their lab check: half of 16 in HSE06 were 0.12 to 2.3 eV where the measured activation energy is under 0.09, so a high one doesn't show that the real capture is slow."], "members": [{"member": "(+2/+1)", "note": "It lies on site 2 of Ga's 2 kinds (6 O at a mean 2.00 Å in the crystal). Its own record has further notes."}, {"member": "(+1/0)", "note": "It lies on site 2 of Ga's 2 kinds (6 O at a mean 2.00 Å in the crystal). Its own record has further notes. HSE06's and DD-r²SCAN's rest on an extended curve.", "HSE06": 0.04, "DD-r²SCAN": 0.01}, {"member": "(0/-1)", "note": "It lies on site 2 of Ga's 2 kinds (6 O at a mean 2.00 Å in the crystal). Its own record has further notes. HSE06's, DD-r²SCAN's, HISS's and r²SCAN's rest on an extended curve.", "HSE06": 0.0, "DD-r²SCAN": 0.06, "HISS": 0.01, "r²SCAN": 0.04}]}]}